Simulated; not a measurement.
{"material": "In(101) on MoSi-ended Mo₃Si(001) (A15 structure)", "family": "metal films on silicides and a germanide", "design": {"metal": "In(101)", "substrate": "Mo3Si(001):MoSi"}, "interface": "In(101) on MoSi-ended Mo₃Si(001) (A15 structure)", "metal_structure": "body-centred tetragonal", "model": "A clean film on a clean face, at 0 K. It is strained to a common cell with at least six of its atoms to a layer, and never to a smaller one or a multiple of that, even where the two lattices match, so it usually meets the face at many different sites. The work of adhesion is the work to part them, or twice the metal's surface energy if that is less. The contact angle follows from it by the Young–Dupré equation.", "method": "r²SCAN+rVV10 with PAW at 450 eV, in the DFT code. The learned potential PET-MAD searched for the face's reconstruction and the film's placing, and DFT relaxed the lowest that it found, with the ceramic's lower half held and the film's outer layers rigid. There is no dipole correction. Each material's crystal and surface energy, and an insulator's band edges, were calculated once beforehand, and aren't among this design's timed runs.", "check_against_measurements": {"summary": "No measurement of wetting was found for these crystals, so the values are unchecked. On insulating oxides and halides, the same method's changes were 0.73 J/m² off, against 0.84 for predicting none.", "properties": {}}, "warnings": ["This face's ending names its highest atoms, or an ionic crystal's highest cation, which needn't make up its whole outer plane."], "caution": "Some of these results are doubtful; see the notes after them.", "work_of_adhesion_J_per_m2": 1.03, "work_to_part_J_per_m2": 1.89, "work_to_part_before_sides_relax_J_per_m2": 2.33, "work_to_part_by_PET_MAD_J_per_m2": 1.85, "given_back_as_sides_relax_J_per_m2": {"film": 0.27, "ceramic": 0.16}, "contact_angle_degrees": 0, "metal_surface_energy_J_per_m2": 0.52, "ceramic_surface_energy_mean_of_both_faces_J_per_m2": 3.13, "first_layer_above_highest_ceramic_atom_angstrom": 2.34, "first_layer_to_nearest_ceramic_atom": {"In–Mo": {"least_angstrom": 2.84, "mean_angstrom": 2.91, "film_atoms": 12, "film_atoms_near_the_least": 12, "near_means_within_angstrom": 0.35}, "In–Si": {"least_angstrom": 3.1, "mean_angstrom": 3.52, "film_atoms": 12, "film_atoms_near_the_least": 6, "near_means_within_angstrom": 0.35}}, "in_the_top_angstrom_of_a_cell_of_the_bare_face": "1 Si and 2 Mo", "area_angstrom2": 118.8, "film_principal_strains": [0.0446, -0.0024], "angle_as_laid_between_film_shortest_in_plane_bond_and_face_shortest_repeat_degrees": 14.0, "k_mesh": [4, 2, 1], "crystals": ["Mo₃Si is indexed in Pm-3n, with a = 4.874 Å, as DFT relaxed it. It started from the Crystallography Open Database's entry 1539541, which PET-MAD relaxed first."], "structure_relaxed_by_PET_MAD": {"cell_angstrom": [[4.874, 4.874, 0.0], [-9.748, 14.622, 0.0], [0.0, 0.0, 29.929]], "elements": ["Mo", "Mo", "Mo", "Mo", "Mo", "Mo", "Mo", "Mo", "Mo", "Mo", "Si", "Si", "Si", "Si", "Si", "Mo", "Mo", "Mo", "Mo", "Mo", "Mo", "Mo", "Mo", "Mo", "Mo", "Mo", "Mo", "Mo", "Mo", "Mo", "Si", "Si", "Si", "Si", "Si", "Mo", "Mo", "Mo", "Mo", "Mo", "Mo", "Mo", "Mo", "Mo", "Mo", "Mo", "Mo", "Mo", "Mo", "Mo", "Si", "Si", "Si", "Si", "Si", "Mo", "Mo", "Mo", "Mo", "Mo", "Mo", "Mo", "Mo", "Mo", "Mo", "Mo", "Mo", "Mo", "Mo", "Mo", "Si", "Si", "Si", "Si", "Si", "Mo", "Mo", "Mo", "Mo", "Mo", "In", "In", "In", "In", "In", "In", "In", "In", "In", "In", "In", "In", "In", "In", "In", "In", "In", "In", "In", "In", "In", "In", "In", "In", "In", "In", "In", "In", "In", "In", "In", "In", "In", "In", "In", "In", "In", "In", "In", "In", "In", "In", "In", "In", "In", "In", "In", "In"], "positions_angstrom": [[-3.635, 9.764, 13.843], [-3.64, 14.613, 13.779], [-8.511, 14.625, 13.849], [1.226, 4.869, 13.801], [1.238, 9.731, 13.784], [-1.235, 9.742, 13.778], [-6.117, 9.76, 13.852], [-6.114, 14.625, 13.774], [3.632, 4.882, 13.842], [-1.244, 4.87, 13.786], [-2.447, 7.308, 13.765], [-2.425, 12.189, 13.766], [-7.312, 12.189, 13.749], [2.437, 2.444, 13.758], [2.432, 7.305, 13.75], [0.001, 12.202, 12.83], [-4.866, 12.174, 12.777], [-4.876, 17.08, 12.804], [0.001, 2.42, 12.798], [-0.008, 7.304, 12.788], [-2.445, 6.088, 11.437], [-2.434, 10.963, 11.444], [-7.309, 10.964, 11.438], [-7.314, 15.838, 11.442], [2.44, 6.088, 11.436], [-2.447, 8.531, 11.444], [-2.429, 13.407, 11.444], [-7.316, 13.408, 11.439], [2.438, 3.66, 11.446], [2.44, 8.53, 11.431], [-4.875, 9.746, 11.466], [-4.873, 14.626, 11.425], [-0.0, 0.001, 11.462], [-0.002, 4.87, 11.433], [0.0, 9.752, 11.43], [-4.874, 7.316, 10.331], [-4.871, 12.179, 10.312], [-4.874, 17.065, 10.322], [0.003, 2.431, 10.319], [-0.001, 7.309, 10.312], [-3.656, 9.748, 9.016], [-3.656, 14.622, 9.016], [-8.53, 14.622, 9.016], [1.218, 4.874, 9.016], [1.218, 9.748, 9.016], [-1.218, 9.748, 9.016], [-6.093, 9.748, 9.016], [-6.093, 14.622, 9.016], [3.656, 4.874, 9.016], [-1.218, 4.874, 9.016], [-2.437, 7.311, 9.016], [-2.437, 12.185, 9.016], [-7.311, 12.185, 9.016], [2.437, 2.437, 9.016], [2.437, 7.311, 9.016], [-0.0, 12.185, 7.788], [-4.874, 12.185, 7.788], [-4.874, 17.059, 7.788], [-0.0, 2.437, 7.788], [-0.0, 7.311, 7.788], [-2.437, 6.087, 6.641], [-2.437, 10.961, 6.641], [-2.437, 15.836, 6.641], [-7.311, 15.836, 6.641], [2.437, 6.087, 6.641], [-2.437, 8.535, 6.641], [-2.437, 13.409, 6.641], [-7.311, 13.409, 6.641], [2.437, 3.661, 6.641], [-2.437, 3.661, 6.641], [-4.874, 9.748, 6.46], [-4.874, 14.622, 6.46], [-4.874, 19.496, 6.46], [-0.0, 4.874, 6.46], [-0.0, 9.748, 6.46], [-4.873, 7.31, 5.5], [-4.873, 12.185, 5.5], [-4.873, 17.059, 5.5], [0.002, 2.436, 5.5], [0.002, 7.31, 5.5], [-4.833, 16.669, 15.675], [-2.905, 14.447, 16.55], [-2.01, 9.329, 16.476], [-9.746, 21.797, 15.678], [-7.786, 19.524, 16.548], [-6.879, 14.657, 16.532], [-4.909, 12.38, 15.638], [-0.021, 14.389, 16.569], [0.04, 11.534, 15.794], [-12.182, 19.262, 16.477], [-4.909, 22.255, 15.675], [-4.899, 19.411, 16.608], [-2.851, 12.948, 19.106], [-1.788, 10.055, 19.248], [-10.812, 21.394, 18.658], [-7.672, 20.622, 19.245], [-6.672, 17.157, 18.791], [-6.102, 13.619, 19.135], [-5.199, 10.626, 19.244], [0.679, 12.256, 18.908], [-8.439, 23.68, 19.158], [-9.983, 18.106, 18.792], [-4.33, 19.9, 19.369], [-3.628, 16.345, 18.96], [-2.118, 15.297, 21.729], [-1.306, 12.048, 21.729], [-10.242, 23.42, 21.729], [-6.992, 22.608, 21.729], [-6.18, 19.359, 21.729], [-5.368, 16.109, 21.729], [-4.556, 12.86, 21.729], [-3.743, 9.611, 21.729], [-7.805, 25.858, 21.729], [-9.43, 20.171, 21.729], [-8.617, 16.922, 21.729], [-2.931, 18.546, 21.729], [-4.066, 14.571, 24.428], [-3.254, 11.322, 24.428], [-2.442, 8.072, 24.428], [-8.941, 21.882, 24.428], [-8.128, 18.633, 24.428], [-7.316, 15.384, 24.428], [-1.63, 17.008, 24.428], [-0.817, 13.759, 24.428], [-0.005, 10.51, 24.428], [-6.504, 24.32, 24.428], [-5.691, 21.07, 24.428], [-4.879, 17.821, 24.428]]}, "structure_relaxed_by_DFT": {"cell_angstrom": [[4.874, 4.874, 0.0], [-9.748, 14.622, 0.0], [0.0, 0.0, 29.929]], "elements": ["Mo", "Mo", "Mo", "Mo", "Mo", "Mo", "Mo", "Mo", "Mo", "Mo", "Si", "Si", "Si", "Si", "Si", "Mo", "Mo", "Mo", "Mo", "Mo", "Mo", "Mo", "Mo", "Mo", "Mo", "Mo", "Mo", "Mo", "Mo", "Mo", "Si", "Si", "Si", "Si", "Si", "Mo", "Mo", "Mo", "Mo", "Mo", "Mo", "Mo", "Mo", "Mo", "Mo", "Mo", "Mo", "Mo", "Mo", "Mo", "Si", "Si", "Si", "Si", "Si", "Mo", "Mo", "Mo", "Mo", "Mo", "Mo", "Mo", "Mo", "Mo", "Mo", "Mo", "Mo", "Mo", "Mo", "Mo", "Si", "Si", "Si", "Si", "Si", "Mo", "Mo", "Mo", "Mo", "Mo", "In", "In", "In", "In", "In", "In", "In", "In", "In", "In", "In", "In", "In", "In", "In", "In", "In", "In", "In", "In", "In", "In", "In", "In", "In", "In", "In", "In", "In", "In", "In", "In", "In", "In", "In", "In", "In", "In", "In", "In", "In", "In", "In", "In", "In", "In", "In", "In"], "positions_angstrom": [[-3.637, 9.755, 13.836], [-3.638, 14.618, 13.793], [-8.518, 14.632, 13.851], [1.222, 4.889, 13.83], [1.23, 9.73, 13.816], [-1.224, 9.732, 13.78], [-6.093, 9.754, 13.833], [-6.1, 14.638, 13.79], [3.64, 4.893, 13.829], [-1.24, 4.861, 13.795], [-2.444, 7.299, 13.732], [-2.43, 12.182, 13.744], [-7.303, 12.194, 13.733], [2.439, 2.452, 13.74], [2.434, 7.302, 13.72], [-0.001, 12.19, 12.816], [-4.866, 12.178, 12.772], [-4.875, 17.077, 12.794], [0.001, 2.431, 12.782], [-0.004, 7.298, 12.768], [-2.443, 6.09, 11.417], [-2.435, 10.966, 11.424], [-7.311, 10.968, 11.421], [-7.31, 15.842, 11.427], [2.44, 6.089, 11.419], [-2.443, 8.532, 11.423], [-2.432, 13.409, 11.427], [-7.313, 13.41, 11.426], [2.437, 3.66, 11.428], [2.438, 8.53, 11.418], [-4.872, 9.746, 11.45], [-4.872, 14.628, 11.426], [0.003, 0.002, 11.453], [0.003, 4.869, 11.434], [0.002, 9.753, 11.427], [-4.876, 7.316, 10.349], [-4.873, 12.183, 10.331], [-4.875, 17.07, 10.338], [0.001, 2.434, 10.331], [-0.003, 7.309, 10.326], [-3.656, 9.748, 9.016], [-3.656, 14.622, 9.016], [-8.53, 14.622, 9.016], [1.218, 4.874, 9.016], [1.218, 9.748, 9.016], [-1.218, 9.748, 9.016], [-6.093, 9.748, 9.016], [-6.093, 14.622, 9.016], [3.656, 4.874, 9.016], [-1.218, 4.874, 9.016], [-2.437, 7.311, 9.016], [-2.437, 12.185, 9.016], [-7.311, 12.185, 9.016], [2.437, 2.437, 9.016], [2.437, 7.311, 9.016], [-0.0, 12.185, 7.788], [-4.874, 12.185, 7.788], [-4.874, 17.059, 7.788], [-0.0, 2.437, 7.788], [-0.0, 7.311, 7.788], [-2.437, 6.087, 6.641], [-2.437, 10.961, 6.641], [-2.437, 15.836, 6.641], [-7.311, 15.836, 6.641], [2.437, 6.087, 6.641], [-2.437, 8.535, 6.641], [-2.437, 13.409, 6.641], [-7.311, 13.409, 6.641], [2.437, 3.661, 6.641], [-2.437, 3.661, 6.641], [-4.874, 9.748, 6.46], [-4.874, 14.622, 6.46], [-4.874, 19.496, 6.46], [-0.0, 4.874, 6.46], [-0.0, 9.748, 6.46], [-4.873, 7.31, 5.5], [-4.873, 12.185, 5.5], [-4.873, 17.059, 5.5], [0.002, 2.436, 5.5], [0.002, 7.31, 5.5], [-4.782, 16.646, 15.72], [-2.811, 14.449, 16.522], [-2.012, 9.231, 16.465], [-9.722, 21.735, 15.676], [-7.773, 19.425, 16.59], [-6.942, 14.693, 16.523], [-4.912, 12.402, 15.701], [0.025, 14.353, 16.514], [0.013, 11.486, 15.85], [-12.185, 19.184, 16.47], [-4.926, 22.252, 15.694], [-4.927, 19.402, 16.567], [-3.014, 12.928, 18.976], [-1.695, 10.257, 19.136], [-10.757, 21.413, 18.585], [-7.59, 20.799, 19.147], [-6.632, 17.155, 18.665], [-6.114, 13.551, 19.019], [-5.225, 10.576, 19.126], [0.86, 12.322, 18.818], [-8.555, 23.744, 19.066], [-9.974, 18.234, 18.754], [-4.3, 20.009, 19.254], [-3.604, 16.379, 18.843], [-2.121, 15.268, 21.615], [-1.308, 12.019, 21.615], [-10.244, 23.392, 21.615], [-6.995, 22.58, 21.615], [-6.182, 19.33, 21.615], [-5.37, 16.081, 21.615], [-4.558, 12.831, 21.615], [-3.745, 9.582, 21.615], [-7.807, 25.829, 21.615], [-9.432, 20.142, 21.615], [-8.62, 16.893, 21.615], [-2.933, 18.518, 21.615], [-4.069, 14.543, 24.314], [-3.256, 11.293, 24.314], [-2.444, 8.044, 24.314], [-8.943, 21.854, 24.314], [-8.131, 18.604, 24.314], [-7.318, 15.355, 24.314], [-1.632, 16.98, 24.314], [-0.819, 13.73, 24.314], [-0.007, 10.481, 24.314], [-6.506, 24.291, 24.314], [-5.694, 21.042, 24.314], [-4.881, 17.792, 24.314]]}, "work_of_adhesion_is_capped": "The calculated work to part is larger than the metal's own work of cohesion, so the work of adhesion is the latter. The work to part is the interface's, and a margin of under about 0.1 J/m² doesn't settle which would break first.", "notes_on_the_results": {"warnings": ["The first layer's atoms have moved sideways against one another by 1.2 Å in rms, so that layer has turned or rearranged under the rest of the film, and the results are for that structure. In PET-MAD this placing takes 1.85 J/m² to part, against a median of 1.81 for all 16.", "Relaxed from where they part, the two sides would give 1.95 J/m². The work to part is less, since a side lies lower when it's relaxed as it was first made."]}, "run_times": ["search of a film's placings with PET-MAD (128 atoms): 169 s on 16 vCPUs (AMD EPYC).", "r²SCAN+rVV10 relaxation of a slab, 5 runs (48 to 128 atoms): 72 to 645 s each on 16 vCPUs (AMD EPYC, Intel Xeon)."]}